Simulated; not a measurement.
{"formula": "Mg3Ag7Ga2", "space_group": "I4/mmm", "property": "Bader charges", "method": {"name": "r²SCAN, with Bader's analysis of the density", "program": "our DFT code", "known_error": "In our tests on over 100 crystals, our DFT code's and VASP's mean charges of an element differed by 0.01 e in the median, and by about 0.3 e at most, in perchlorates, where our DFT code's match a calculation with all the electrons."}, "notes": ["Sites are numbered by element in the order of the structure's list, and are given only where an element's atoms differ by 0.05 e or more.", "A Bader charge is not an oxidation state: in a salt it's usually smaller, and in an alloy it also counts how the atoms share the space.", "Our own script averages the atoms' charges, and gives any maximum of the density on a bond between two like atoms of a non-metal or metalloid to those atoms.", "Electrons between the atoms, as in an electride, count as an atom's unless the density has a maximum there."], "caution": "The crystal's structure or ground state is in some doubt; see the notes after the results.", "values": {"mean_charges_e": {"Mg": 1.58, "Ag": -0.61, "Ga": -0.24}, "charges_of_unlike_sites_e": {"Ag1": -0.46, "Ag2": -0.68, "Ag3": -0.61}, "mean_basin_volumes_Å3": {"Mg": 6.0, "Ag": 21.6, "Ga": 18.9}}, "structure": {"cell": {"a": 4.209, "c": 23.417}, "sites": [["Mg", "2a", 0, 0, 0], ["Mg", "4e", 0, 0, 0.1677], ["Ag", "2b", 0, 0, 0.5], ["Ag", "4d", 0, 0.5, 0.25], ["Ag", "8g", 0, 0.5, 0.0859], ["Ga", "4e", 0, 0, 0.3317]], "relaxed_in": "r²SCAN", "starting_structure": "a calculated one from the Alexandria database"}, "ground_state": {"method": "r²SCAN", "program": "our DFT code", "energy_above_hull_meV_per_atom": 14, "magnetic_order": "none"}, "notes_on_the_results": {"notes": ["The remaining notes are on the crystal's structure and ground state.", "Another structure of this formula, one built by analogy with a form of Mg₃Ag₇Al₂, in space group I4/mmm too but with its atoms arranged differently, lies 8 meV per atom below the crystal."]}, "run_times": {"this_property": ["Our DFT code, r²SCAN single point with Bader charges (12 atoms, 512 k-points): 34 s on 4 vCPUs (AMD EPYC)."]}}